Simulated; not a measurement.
{"formula": "RbCoIrCl6", "space_group": "C2", "property": "Bader charges", "method": {"name": "r²SCAN+U+rVV10 (U = 2.3 eV on Co), with Bader's analysis of the density", "program": "our DFT code", "known_error": "In our tests on over 100 crystals, our DFT code's and VASP's mean charges of an element differed by 0.01 e in the median, and by about 0.3 e at most, in perchlorates, where our DFT code's match a calculation with all the electrons."}, "notes": ["A Bader charge is not an oxidation state: in a salt it's usually smaller, and in an alloy it also counts how the atoms share the space.", "Our own script averages the atoms' charges, and gives any maximum of the density on a bond between two like atoms of a non-metal or metalloid to those atoms.", "The values leave out spin–orbit coupling.", "The remaining notes are on the crystal's structure and ground state.", "The crystal's structure is within 0.1 Å of space group P312.", "In our tests on five chlorides and bromides, the gap in r²SCAN with a U was up to 1.5 eV too narrow.", "With spin–orbit coupling a gap in r²SCAN+U+rVV10 is usually too narrow, so it needn't be nearer the real one than the gap without.", "r²SCAN+U+rVV10 can choose the wrong magnetic order, or give one to a crystal that really has none.", "With a U, an order of the d orbitals can distort a crystal far more than it really does."], "caution": "The crystal's structure or ground state is in some doubt; see the notes after the results.", "structure": {"cell": {"a": 6.166, "b": 10.752, "c": 7.358, "beta": 90.01}, "sites": [["Rb", "2a", 0, 0, 0], ["Co", "2b", 0, 0.6671, 0.5], ["Ir", "2b", 0, 0.334, 0.5], ["Cl", "4c", 0.1357, 0.4946, 0.6843], ["Cl", "4c", 0.1701, 0.1835, 0.6835], ["Cl", "4c", 0.1871, 0.8235, 0.6821]], "relaxed_in": "r²SCAN+U+rVV10 (U = 2.3 eV on Co)", "starting_structure": "a calculated one from the Alexandria database"}, "values": {"mean_charges_e": {"Rb": 0.89, "Co": 1.27, "Ir": 1.07, "Cl": -0.54}, "mean_basin_volumes_Å3": {"Rb": 28.4, "Co": 10.6, "Ir": 14.8, "Cl": 28.2}}, "ground_state": {"method": "r²SCAN+U+rVV10", "program": "our DFT code", "energy_above_hull_meV_per_atom": 28, "magnetic_order": "ferromagnetic", "kind_of_order_is_decided_in_this_method": false}, "notes_on_the_results": {"notes": ["The basins leave out 9% of the cell, where the density is under 0.001 electrons per bohr³.", "The remaining notes are on the crystal's structure and ground state.", "The crystal's relaxation began in space group P312 with 9 atoms in the primitive cell, and didn't keep that symmetry.", "The magnetic order is undecided, since the lowest states are too close to rank with confidence."]}, "run_times": {"this_property": ["Our DFT code, r²SCAN+U+rVV10 single point with Bader charges (9 atoms, 180 k-points, spin-polarised): 50 s on 16 vCPUs (Intel Xeon)."]}}